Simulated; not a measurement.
{"formula": "MgZn2S3", "space_group": "Imm2", "property": "point defect", "of": {"defect": "Zn on S's site", "site": ["S", "4d", 0, 0.1716, 0.2585]}, "method": {"name": "r²SCAN supercell at one k-point, searched from several starting structures in PBEsol, corrected for its size, and set against HSE06's band edges", "program": "VASP 6.6.1, with our DFT code for the band edges and the permittivity, and pydefect 0.10.1 for the correction", "known_error": "This sort of defect wasn't checked systematically, but donors' levels deeper than 0.1 eV were 0.4 eV from measured ones on average, and anion vacancies' 0.6 eV; formation energies were 0.5 eV off for Schottky and Frenkel pairs, nearly all in halides, and a like calculation of neutral oxygen vacancies was 0.8 eV off."}, "notes": ["The remaining notes are on the crystal's structure and ground state.", "The gap in r²SCAN is typically 20 to 30% too narrow, by our tests."], "caution": "Some of these results are doubtful; see the notes after them.", "structure": {"cell": {"a": 3.869, "b": 11.63, "c": 5.489}, "sites": [["Mg", "2a", 0, 0, 0], ["Zn", "4d", 0, 0.3315, 0.001], ["S", "2b", 0, 0.5, 0.2335], ["S", "4d", 0, 0.1716, 0.2585]], "relaxed_in": "r²SCAN", "starting_structure": "a calculated one from the Alexandria database"}, "values": {"host_band_gap_eV": 3.69, "stable_charges": [2, 1, 0, -1], "further_charges_may_be_stable": true, "transition_levels": [{"charges": "+2/+1", "above_valence_band_eV": 1.81, "below_conduction_band_eV": 1.88}, {"charges": "+1/0", "above_valence_band_eV": 2.1, "below_conduction_band_eV": 1.59}, {"charges": "0/-1", "above_valence_band_eV": 3.2, "below_conduction_band_eV": 0.5}], "formation_energy_with_fermi_level_at_valence_band_top_eV": {"+2": -0.75, "+1": 1.06, "0": 3.17, "-1": 6.37, "-2": 10.08}, "formation_energy_with_fermi_level_in_mid_gap_eV": 2.91, "growth_for_these_energies": {"favours_the_defect": "most", "chemical_potentials_from_elements_at_0_K_eV": {"Zn": 0.0, "S": -1.96}, "in_equilibrium_with": ["the phases into which the crystal would decompose, in its place", "elemental Zn", "solid ZnS from the Materials Project"]}, "opposite_growth": {"chemical_potentials_from_elements_at_0_K_eV": {"Zn": -1.96, "S": 0.0}, "in_equilibrium_with": ["the phases into which the crystal would decompose, in its place", "elemental S", "solid ZnS from the Materials Project"], "adds_to_formation_energy_eV": 3.93}, "unpaired_electrons": {"+2": 0, "+1": 1, "0": 0, "-1": 1}, "capture_of_a_carrier": {"charge_before": 2, "captures": "electron", "zero_phonon_line_eV": 1.88, "relaxation_energy_eV": 0.73, "mean_phonon_energy_meV": 21, "huang_rhys_factor": 34.9, "classical_barrier_to_nonradiative_capture_eV": 0.45, "emission_peak_if_radiative_eV": 1.15, "emission_width_at_300_K_eV": 0.47}}, "ground_state": {"method": "r²SCAN", "program": "our DFT code", "energy_above_hull_meV_per_atom": 21, "magnetic_order": "none"}, "notes_on_the_results": {"notes": ["Charges from +2 to −4 were calculated, in a supercell of 48 atoms whose images lie 9.5 Å apart. There, at one mean-value k-point, away from Γ, VASP relaxed 21 defect structures with PBEsol, and then, with r²SCAN, the best at each charge that the defect held. A relaxation stops, often at its first step in the second functional, once it is predicted to gain under 4 meV more in the first or 8 meV in the second, and that gain is counted. One that runs out of steps may have up to 50 meV left. The size correction (after Kumagai and Oba) uses a static permittivity of 7.7 to 7.9 by axis. Of two sites it is on the one that is lowest at a charge of −4, by 1.25 eV in PBEsol. Its other charges were started only there, and on another site its levels may differ.", "Aligned by the mean electrostatic potential, HSE06's valence-band top lies 0.46 eV below r²SCAN's, and its conduction-band bottom 0.14 eV above r²SCAN's, whose gap is 3.09 eV with the supercell's settings. Unless it is said below, a deep level stays put while those edges move, so its depth changes by that edge's shift.", "At a charge of −1, with one unpaired electron and 67% of the atoms' spin on three Zn, it has 3 Zn at 2.36 Å and 1 Mg at 2.65 Å, where S had 3 Zn at 2.34 Å and 1 Mg at 2.45 Å, and lies 0.4 Å off the site, and one Zn atom has moved 0.8 Å off its site. At a charge of 0, it has 3 Zn at 2.33 to 2.45 Å and 1 Mg at 2.70 Å, where S had 3 Zn at 2.34 Å and 1 Mg at 2.45 Å, and lies 0.4 Å off the site, and 2 Zn atoms have moved 0.6 to 0.7 Å off their sites. At a charge of +1, with one unpaired electron and 65% of the atoms' spin on three Zn, it has 3 Zn at 2.46 to 2.72 Å and 1 Mg at 3.01 Å, where S had 3 Zn at 2.34 Å and 1 Mg at 2.45 Å, and lies 0.4 Å off the site. At a charge of +2, it has 3 Zn at 2.74 to 2.78 Å and 1 Mg at 3.16 Å, where S had 3 Zn at 2.34 Å and 1 Mg at 2.45 Å, and lies 0.4 Å off the site.", "At a charge of −2 it or the atoms near it can rearrange, but the best such structure that was found misses being stable by 0.02 eV where it comes nearest: it has 3 Zn at 2.27 to 2.34 Å and 1 Mg at 2.52 Å, where S had 3 Zn at 2.34 Å and 1 Mg at 2.45 Å, and lies 0.5 Å off the site.", "These energies put the crystal 21 meV per atom above its competing phases of other formulas, which is within the functional's error, so it is taken as level with them, which narrows the chemical potentials' range or fixes them.", "At a charge of +2 the defect can capture an electron from the conduction-band bottom, which frees 1.88 eV. The atoms then move, by 4.1 amu^½ Å in mass-weighted distance, and give 0.73 eV to phonons, so the emission peaks at 1.15 eV. Of that relaxation, 0.16 eV is the correction for the cell's size, mostly for the ions' polarisation beyond it. The motion and its forces are only those within the cell. By the forces that set off that motion, the phonons' mean energy is 21 meV, and so the Huang–Rhys factor is 35. That makes the band 0.29 eV wide at half its height in the cold, and 0.47 eV at 300 K. The two states' parabolas cross 0.45 eV up, which is the classical barrier to capture without light. Any error in HSE06's gap passes into these energies. Stiff modes rule the phonons' mean energy, so the Huang–Rhys factor is a lower bound. In our tests in GaN, this method's emission peaks were 0.15 to 0.9 eV too low.", "A separate search, for the crystal's doping limits, found this defect lower, with a formation energy at the valence-band top of −1.36 eV at a charge of +4 and −1.01 eV at +3, though perhaps on another site. So a stable charge or a level may be missing or wrong here.", "With the Fermi level at the valence-band top, the formation energy is 14.82 eV at a charge of −3 and 19.77 eV at −4. By these runs those charges are never stable, and in a larger cell the defect may not keep them.", "With the Fermi level less than 0.37 eV above the valence-band top its energy is below zero, so it would form until it had pushed the Fermi level back.", "Only the nearest neighbours are listed, so longer bonds may be left out. HSE06 often makes so wide a gap too narrow, by a few tenths of an eV or, in the widest, by over 2 eV, so levels may lie further from one edge or both than is given, and one just inside the true gap may be missed. The edges' error also passes into the formation energies of charged states, and of those with a shallow or localised carrier.", "Another form of this crystal is 4 meV per atom lower, so this one may be unstable to a distortion that this supercell can't hold."]}, "run_times": {"this_property": ["Our DFT code, r²SCAN single point (6 atoms, 72 k-points): 8 s on 4 vCPUs (AMD EPYC).", "Our DFT code, HSE06 single point (6 atoms, 48 k-points): 18 s on 16 vCPUs (AMD EPYC).", "Our DFT code, r²SCAN single point with band energies (6 atoms, 144 k-points, bands at 4 k-points): 8 s on 4 vCPUs (AMD EPYC).", "Our DFT code, r²SCAN DFPT Γ-point phonons, permittivity and Born charges with their ground state (6 atoms, 72 k-points, further k-points of its own for the field's response): 30 s on 4 vCPUs (AMD EPYC).", "pydefect, finite-size charge corrections, 26 runs: 1 to 2 s each on 4 vCPUs, summing to 49 s.", "Its runs, timed or not, include those on the perfect crystal, and any on an element, but not those behind its hull of competing phases."]}}